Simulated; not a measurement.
{"material": "amorphous SiO₂/largely crystalline HfO₂ with an oxide layer of 75% Rb and 25% Mg", "family": "dipole layers between amorphous silica and largely crystalline hafnia", "design": {"dopant": "Rb", "codopant": "Mg", "share": 25}, "added_cations_1e14_per_cm2": {"Mg": 1.81, "Rb": 5.44}, "method": "Learned potentials made this structure. NEP89 quenched the two films, and PET-MAD relaxed them, and then, with every mass set to 25 u, melted the middle of the stack at 5000 K, held it at 3200 K for 4.5 ps, cooled it to 1400 K in 9 ps and then to 100 K, and relaxed it. r²SCAN at 500 eV (PAW, Γ point, dipole correction) then relaxed it for up to 12 steps, towards 0.12 eV/Å. Atoms tagged 0 stayed where the potentials put them, and those tagged 2 moved as one body. The undoped stacks' and crystalline oxides' values were calculated beforehand in the DFT code, with the same PAW files. A threshold shift is the vacuum step of a blank, which is the same stack with a layer of HfO₂, less this stack's.", "check_against_measurements": "This method missed its check: for six elements, differences between mean shifts were 0.32 V off, where 0.25 was allowed and predicting no change gives 0.44. That supports a large change's direction, and not its size. The other quantities are unchecked. No measured shift was compared for Rb.", "limits": "There is no silicon channel, gate metal or fixed charge, and the layer was put at the interface by hand. The potentials have no explicit long-range electrostatics. PET-MAD's energies favour large dipoles more than r²SCAN's do, so it probably exaggerates differences between layers. The slab's free faces can set its gap. The melt's height is fixed by an assumed volume for each oxide, which the added thickness mostly repeats.", "note": "This is one small glass. Its step scatters from glass to glass by 0.6 to 1.2 V, depending on the layer, so only the mean of many is a prediction. A state's shares are as the DFT code divides it among the atoms, and another division would give other shares.", "zero_of_the_shifts": "The blank only adds HfO₂ to HfO₂, which should shift nothing, yet its vacuum step lies 0.26 ± 0.05 V from that of the stack with no layer, for an unknown cause. So the zero of these shifts is unsure by about that much, and those from the blank were mostly more negative than the measured ones.", "threshold_shift_of_all_cells_V": {"mean": -1.719, "standard_error": 0.12, "cells": 122, "mean_from_the_stack_with_no_layer": -1.463}, "r2SCAN": {"vacuum_step_hafnia_less_silica_eV": -1.5, "slab_gap_eV": 2.573, "highest_filled_state_shares": {"Si": 0.03, "O": 0.94, "Hf": 0.0, "Rb": 0.03, "Mg": 0.0}, "lowest_empty_state_shares": {"Si": 0.0, "O": 0.39, "Hf": 0.6, "Rb": 0.0, "Mg": 0.0}, "threshold_shift_V": -0.1, "largest_force_left_eV_per_angstrom": 0.1, "dopants": {"Mg": {"effective_coordination_number": 4.21, "oxygen_bond_angstrom": 1.996, "share_of_its_oxygens_on_Si": 0.22, "share_of_its_oxygens_on_Hf": 0.78}, "Rb": {"effective_coordination_number": 4.85, "oxygen_bond_angstrom": 2.849, "share_of_its_oxygens_on_Si": 0.62, "share_of_its_oxygens_on_Hf": 0.38}}, "Si_O_Si_bridges": 45, "oxygens_on_one_Si": 6, "O_O_bonds": 0}, "structure_from_the_learned_potentials": {"cell_angstrom": [10.5, 10.5, 29.0], "elements": "Si Si Si Si O Si O O O O O O O O Si O Si O O O O Si Si O Si O Si Si O Si O Si O O Si O O Si Si O Si O O O Si O Si O O O O O O O O Si O O O Si O O O O O O Si O O O Si O O O O Hf Hf Hf O O Hf O Hf O Hf O O Hf O O Hf Hf O O Hf Hf O O Hf Hf O O O O Hf O O Hf O Hf O O Hf O O O O O O O Hf O O O O Hf Hf O O O O O Hf Hf O O O O O O O O Hf Hf Rb O Mg O O Rb Rb Rb O O Rb Rb Mg", "tags": "1011010101001010100110011001000000101001000111001101111100101101010111101222222221111221111221211111112211122121212122121112112122111222121222221111111111111", "positions_angstrom": [[4.349, 1.158, 10.935], [0.029, 0.477, 6.256], [4.267, 2.371, 13.661], [1.457, 0.967, 9.908], [0.359, 4.674, 5.617], [10.104, 3.382, 10.707], [9.82, 3.483, 7.639], [8.466, 0.687, 12.381], [0.684, 6.24, 7.826], [7.201, 8.882, 11.903], [0.181, 1.954, 5.604], [3.672, 9.9, 7.908], [10.5, 7.212, 10.213], [10.15, 7.222, 5.628], [4.461, 3.841, 9.558], [7.643, 7.976, 5.706], [10.375, 5.97, 9.202], [6.54, 6.491, 7.504], [8.519, 3.264, 5.336], [4.981, 10.418, 10.121], [1.598, 7.794, 12.324], [5.299, 6.483, 8.515], [2.772, 0.63, 7.306], [2.875, 1.854, 14.259], [8.437, 9.808, 11.599], [7.267, 3.893, 7.558], [9.726, 9.904, 8.777], [3.062, 4.726, 11.963], [4.418, 3.445, 8.007], [9.18, 8.419, 6.132], [9.658, 9.838, 5.456], [4.358, 3.107, 6.437], [4.987, 6.878, 5.425], [2.139, 1.494, 8.535], [0.085, 4.86, 13.22], [1.559, 10.446, 6.464], [4.088, 8.476, 12.934], [0.732, 6.16, 6.196], [6.57, 6.749, 5.915], [5.281, 7.982, 9.116], [3.713, 6.039, 6.088], [9.44, 8.628, 7.751], [3.912, 6.239, 7.692], [5.05, 2.509, 10.278], [4.227, 9.212, 9.338], [3.587, 6.237, 11.756], [8.556, 4.02, 8.513], [9.779, 0.637, 7.7], [4.758, 1.302, 12.483], [1.647, 4.73, 12.738], [2.232, 6.563, 5.695], [0.413, 2.026, 10.514], [5.391, 5.233, 9.598], [9.795, 8.93, 12.114], [8.628, 3.259, 9.948], [0.086, 7.591, 11.801], [7.074, 5.351, 5.265], [8.817, 5.601, 8.836], [9.82, 3.734, 12.268], [9.993, 3.36, 6.027], [0.379, 4.64, 10.017], [2.728, 0.949, 10.92], [3.708, 4.437, 5.74], [0.7, 10.067, 9.548], [3.584, 1.677, 6.348], [4.101, 3.838, 12.867], [7.146, 3.866, 5.933], [3.112, 4.129, 10.424], [3.134, 8.519, 10.326], [8.633, 9.977, 9.926], [3.162, 7.852, 11.846], [5.812, 2.971, 5.703], [9.24, 5.446, 17.827], [0.712, 6.757, 23.682], [7.715, 6.756, 23.675], [4.215, 0.138, 22.205], [5.964, 2.802, 23.305], [7.714, 0.14, 22.206], [5.964, 4.273, 21.912], [9.466, 6.801, 21.72], [9.463, 2.802, 23.312], [7.976, 7.939, 19.269], [2.313, 1.374, 16.117], [7.713, 2.935, 19.975], [0.864, 9.764, 18.243], [5.965, 6.8, 21.719], [9.465, 4.273, 21.921], [2.264, 1.994, 19.757], [1.2, 10.021, 16.322], [0.586, 2.903, 19.531], [7.567, 9.62, 18.169], [7.715, 5.387, 22.202], [7.71, 3.95, 23.732], [0.744, 5.693, 20.115], [0.715, 5.389, 22.208], [4.243, 4.33, 18.147], [6.046, 0.568, 18.004], [0.366, 7.833, 18.643], [7.66, 4.2, 18.419], [4.204, 9.965, 18.245], [2.424, 0.742, 18.223], [2.711, 5.62, 17.875], [2.461, 1.553, 21.722], [2.463, 9.526, 21.921], [9.421, 1.722, 19.489], [0.741, 0.367, 20.091], [10.246, 4.727, 14.766], [0.712, 0.14, 22.208], [5.966, 1.55, 21.722], [6.107, 6.88, 19.564], [2.46, 6.804, 21.724], [7.621, 0.415, 20.056], [4.214, 5.388, 22.203], [4.037, 3.09, 19.711], [4.216, 6.754, 23.678], [4.32, 0.451, 20.057], [9.463, 9.524, 21.916], [4.215, 3.947, 23.73], [5.5, 2.405, 14.685], [5.965, 9.522, 21.915], [6.006, 1.775, 19.663], [7.764, 9.237, 16.361], [7.713, 5.55, 20.063], [0.714, 1.507, 23.683], [3.592, 2.894, 16.935], [9.523, 6.599, 19.464], [2.464, 2.802, 23.308], [9.467, 0.052, 18.229], [7.713, 9.198, 23.733], [0.711, 9.2, 23.733], [2.747, 8.609, 18.688], [5.588, 8.518, 18.568], [2.335, 6.75, 19.425], [2.463, 8.052, 23.309], [4.215, 9.197, 23.732], [0.714, 3.95, 23.735], [4.118, 0.076, 16.367], [7.714, 1.507, 23.682], [4.222, 5.957, 19.996], [4.213, 1.505, 23.677], [2.464, 4.274, 21.919], [9.464, 1.553, 21.726], [5.964, 8.05, 23.305], [9.463, 8.051, 23.305], [7.164, 2.902, 12.385], [6.022, 3.073, 17.949], [5.298, 1.814, 16.5], [8.913, 2.806, 17.732], [10.006, 6.325, 12.691], [6.04, 9.876, 14.092], [2.83, 7.952, 15.252], [6.391, 6.564, 11.982], [5.995, 5.572, 18.043], [0.77, 2.418, 16.321], [9.46, 7.426, 15.426], [9.397, 0.798, 14.984], [10.23, 3.948, 16.625]]}, "structure_after_r2SCAN": {"cell_angstrom": [10.5, 10.5, 29.0], "elements": "Si Si Si Si O Si O O O O O O O O Si O Si O O O O Si Si O Si O Si Si O Si O Si O O Si O O Si Si O Si O O O Si O Si O O O O O O O O Si O O O Si O O O O O O Si O O O Si O O O O Hf Hf Hf O O Hf O Hf O Hf O O Hf O O Hf Hf O O Hf Hf O O Hf Hf O O O O Hf O O Hf O Hf O O Hf O O O O O O O Hf O O O O Hf Hf O O O O O Hf Hf O O O O O O O O Hf Hf Rb O Mg O O Rb Rb Rb O O Rb Rb Mg", "tags": "1011010101001010100110011001000000101001000111001101111100101101010111101222222221111221111221211111112211122121212122121112112122111222121222221111111111111", "positions_angstrom": [[4.339, 1.177, 10.916], [0.029, 0.477, 6.256], [4.291, 2.605, 13.508], [1.454, 0.982, 9.91], [0.359, 4.674, 5.617], [10.127, 3.422, 10.706], [9.82, 3.483, 7.639], [8.302, 0.656, 12.336], [0.684, 6.24, 7.826], [7.287, 8.691, 11.901], [0.181, 1.954, 5.604], [3.672, 9.9, 7.908], [10.509, 7.309, 10.124], [10.15, 7.222, 5.628], [4.444, 3.871, 9.534], [7.643, 7.976, 5.706], [10.363, 6.007, 9.189], [6.54, 6.491, 7.504], [8.519, 3.264, 5.336], [5.0, 10.433, 10.128], [1.582, 7.862, 12.28], [5.299, 6.483, 8.515], [2.772, 0.63, 7.306], [2.848, 2.214, 14.071], [8.394, 9.766, 11.572], [7.267, 3.893, 7.558], [9.726, 9.904, 8.777], [3.036, 4.858, 11.828], [4.418, 3.445, 8.007], [9.18, 8.419, 6.132], [9.658, 9.838, 5.456], [4.358, 3.107, 6.437], [4.987, 6.878, 5.425], [2.139, 1.494, 8.535], [0.092, 4.989, 13.13], [1.559, 10.446, 6.464], [4.066, 8.563, 12.876], [0.732, 6.16, 6.196], [6.57, 6.749, 5.915], [5.26, 7.984, 9.117], [3.713, 6.039, 6.088], [9.44, 8.628, 7.751], [3.912, 6.239, 7.692], [5.003, 2.53, 10.248], [4.238, 9.235, 9.325], [3.552, 6.356, 11.586], [8.556, 4.02, 8.513], [9.779, 0.637, 7.7], [4.746, 1.405, 12.456], [1.658, 4.845, 12.666], [2.232, 6.563, 5.695], [0.442, 2.07, 10.526], [5.406, 5.232, 9.594], [9.85, 9.041, 12.073], [8.657, 3.267, 9.949], [0.086, 7.684, 11.708], [7.074, 5.351, 5.265], [8.817, 5.601, 8.836], [9.85, 3.767, 12.277], [9.993, 3.36, 6.027], [0.378, 4.701, 10.035], [2.725, 0.951, 10.919], [3.708, 4.437, 5.74], [0.684, 10.091, 9.561], [3.584, 1.677, 6.348], [4.173, 4.039, 12.675], [7.146, 3.866, 5.933], [3.057, 4.195, 10.321], [3.089, 8.623, 10.285], [8.609, 9.966, 9.905], [3.137, 7.948, 11.786], [5.812, 2.971, 5.703], [9.249, 5.924, 17.623], [0.705, 7.316, 23.455], [7.708, 7.315, 23.448], [4.208, 0.697, 21.977], [5.957, 3.361, 23.078], [7.707, 0.698, 21.979], [5.957, 4.832, 21.685], [9.459, 7.36, 21.492], [9.456, 3.361, 23.084], [7.969, 8.437, 19.066], [2.307, 1.786, 15.934], [7.708, 3.462, 19.766], [0.848, 10.247, 18.034], [5.958, 7.359, 21.492], [9.458, 4.832, 21.694], [2.262, 2.496, 19.516], [1.187, 10.454, 16.126], [0.594, 3.423, 19.272], [7.565, 10.109, 17.969], [7.708, 5.946, 21.974], [7.703, 4.509, 23.505], [0.738, 6.208, 19.894], [0.708, 5.948, 21.98], [4.244, 4.814, 17.9], [6.047, 1.059, 17.806], [0.368, 8.318, 18.411], [7.655, 4.705, 18.201], [4.2, 10.44, 18.058], [2.432, 1.194, 18.027], [2.715, 6.119, 17.633], [2.454, 2.112, 21.495], [2.456, 10.085, 21.694], [9.422, 2.228, 19.264], [0.733, 0.903, 19.87], [10.251, 4.998, 14.675], [0.705, 0.699, 21.98], [5.959, 2.109, 21.494], [6.105, 7.377, 19.332], [2.453, 7.363, 21.496], [7.617, 0.942, 19.844], [4.207, 5.947, 21.976], [4.015, 3.619, 19.479], [4.209, 7.314, 23.45], [4.317, 0.981, 19.841], [9.456, 10.083, 21.688], [4.208, 4.506, 23.503], [5.534, 2.736, 14.508], [5.958, 10.081, 21.688], [6.009, 2.29, 19.441], [7.795, 9.672, 16.183], [7.703, 6.06, 19.834], [0.706, 2.066, 23.455], [3.6, 3.342, 16.734], [9.52, 7.107, 19.234], [2.457, 3.36, 23.08], [9.458, 0.544, 18.037], [7.706, 9.757, 23.505], [0.704, 9.758, 23.506], [2.744, 9.091, 18.5], [5.595, 9.011, 18.36], [2.331, 7.237, 19.194], [2.456, 8.611, 23.082], [4.208, 9.756, 23.504], [0.707, 4.509, 23.508], [4.12, 0.509, 16.182], [7.707, 2.066, 23.454], [4.217, 6.463, 19.771], [4.206, 2.064, 23.449], [2.457, 4.833, 21.691], [9.456, 2.112, 21.498], [5.957, 8.609, 23.078], [9.456, 8.61, 23.078], [7.157, 2.927, 12.21], [6.019, 3.57, 17.728], [5.306, 2.243, 16.322], [8.878, 3.272, 17.532], [9.974, 6.391, 12.517], [6.061, 9.998, 13.95], [2.741, 8.271, 15.184], [6.294, 6.458, 12.133], [5.99, 6.078, 17.798], [0.772, 2.804, 16.245], [9.282, 7.796, 14.993], [9.384, 1.24, 14.787], [10.278, 4.364, 16.542]]}, "run_times": ["melt and quench of 2 cells with the learned potential PET-MAD, 64 runs (157 atoms): 2,213 to 6,063 s each on 4 vCPUs (AMD EPYC, Intel Xeon).", "r²SCAN relaxation, 122 runs (157 atoms): 121 to 1,077 s each on 16 vCPUs (AMD EPYC, Intel Xeon).", "HSE06 single point, 4 runs (157 atoms): 434 to 821 s each on 16 vCPUs (AMD EPYC, Intel Xeon)."]}